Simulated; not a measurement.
{"formula": "ZnTeI", "space_group": "C2/m", "property": "electric field gradients and quadrupole couplings", "method": {"name": "r²SCAN+rVV10", "program": "dft", "known_error": "In our tests on 74 crystals, 83 quadrupole couplings of various elements lay typically 10% from the measured ones, and within 25% four times in five, though small ones can be far off."}, "notes": ["The gradients are for atoms at rest. Vzz is the tensor's principal value of largest size. A coupling is the size of eQVzz/h, for the isotope's tabulated quadrupole moment Q (Stone, IAEA, INDC(NDS)-0833, 2021).", "Spin–orbit coupling is left out, which can move the gradients at and beside Te and I. In our tests it moved some heavy elements' by next to nothing, and Bi's in Bi₂Se₃ by over half.", "The remaining notes are on the crystal's structure and ground state.", "The gap in r²SCAN+rVV10 is typically 20 to 30% too narrow, by our tests."], "structure": {"cell": {"a": 12.722, "b": 4.239, "c": 7.41, "beta": 95.77}, "sites": [["Zn", "4i", 0.0553, 0, 0.2907], ["Te", "4i", 0.401, 0, 0.9004], ["I", "4i", 0.1444, 0, 0.6299]], "relaxed_in": "r²SCAN+rVV10", "starting_structure": "a calculated one from the Alexandria database"}, "values": {"sites": {"Zn": {"Vzz_1e21_V_per_m2": 3.52, "asymmetry": 0.7, "isotope": "67Zn", "quadrupole_coupling_size_MHz": 10.4, "highest_NQR_line_MHz": 2.89}, "Te": {"Vzz_1e21_V_per_m2": 64.0, "asymmetry": 0.37}, "I": {"Vzz_1e21_V_per_m2": -39.6, "asymmetry": 0.1, "Vzz_axis": "along b", "isotope": "127I", "quadrupole_coupling_size_MHz": 659, "highest_NQR_line_MHz": 197}}}, "ground_state": {"method": "r²SCAN+rVV10", "program": "dft", "energy_above_hull_meV_per_atom": 28, "magnetic_order": "none"}, "notes_on_the_results": {"notes": ["By Löwdin's projections, I's p orbital along the axis of Vzz holds 1.98 electrons, and the two across it 1.77 each on average. These counts move charge from anions to cations, so they compare only between sites with like neighbours, and to about 0.03 electron. In our tests such counts followed large changes of a gradient, but not always those of about 10%."]}, "run_times": {"this_property": ["r²SCAN+rVV10 single point with electric field gradients (6 atoms, 200 k-points): 15 s on 4 vCPUs (Intel Xeon).", "r²SCAN+rVV10 single point (6 atoms, 200 k-points): 39 s on 4 vCPUs (Intel Xeon).", "Together these used 3.6 vCPU-minutes."]}}